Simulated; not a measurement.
{"formula": "RhCuZn3", "space_group": "Cmcm", "property": "optical response and colour of a metal", "method": {"name": "r²SCAN", "program": "dft", "known_error": "In our tests on 21 metals, its reflectance near 633 nm missed the measured one by 4 percentage points in the median, but by 19 to 28 in copper, TiN and AuAl₂, and in an earlier test by 38 in VN."}, "notes": ["The spectrum is that of independent particles, without local fields or spin–orbit coupling. The free electrons' damping isn't calculated, but taken as 0.1 eV. The transitions between bands are smeared by 0.1 eV, and their lifetimes, which would smooth peaks and dips, are left out.", "A reflectance is a flat surface's at normal incidence, and the colour is that of its mirror reflection in daylight. They and ε are means over polarisations. The film is free-standing and has that mean ε, and the sunlight is AM1.5G. The sphere is far smaller than the wavelength, and a value for a range is a mean over photon energy. The dip is the lowest clear local minimum from 390 to 750 nm, and its place is only rough.", "r²SCAN puts the filled d bands of Cu too high, so any transitions from them begin too low, in a true metal by some tenths of an eV.", "The lowest plasmon is taken as the first energy at which ε₁ rises through zero with an ε₂ under 2, or under 5 if that zero is sharp. The strongest peak of energy loss can lie far higher. Over 8 eV ε₁ often grazes zero, so the plasmon can be many eV wide, and another zero could have counted. Its energy hasn't been tested against measurement."], "structure": {"cell": {"a": 3.868, "b": 17.727, "c": 3.849}, "sites": [["Rh", "4c", 0, 0.1505, 0.25], ["Cu", "4c", 0, 0.3461, 0.25], ["Zn", "4c", 0, 0.5556, 0.25], ["Zn", "4c", 0, 0.7504, 0.25], ["Zn", "4c", 0, 0.9467, 0.25]], "relaxed_in": "r²SCAN", "starting_structure": "a calculated one from the Alexandria database"}, "values": {"unscreened_plasma_energy_of_free_electrons_eV": 5.74, "least_unscreened_plasma_energy_over_polarisations_eV": 5.16, "polarisation_of_plasmon_and_onset": "along b", "lowest_plasmon_eV": 13.1, "interband_onset_eV": null, "reflectance_percent": {"450 nm": 45, "550 nm": 52, "633 nm": 62, "650 nm": 63}, "permittivity_at_633_nm": {"ε1": -7.9, "ε2": 12}, "dip_in_reflectance": {"wavelength_nm": 420, "reflectance_percent": 41}, "interband_ε2": {"0.5 eV": 98, "0.75 eV": 75, "1 eV": 40, "1.25 eV": 19, "1.5 eV": 13, "2 eV": 11, "3 eV": 11, "5 eV": 7.6}, "plasmonic_quality_−ε1/ε2_at_633_nm": 0.67, "colour_CIELAB": {"L*": 78, "a*": 3, "b*": 9, "C*": 9}, "sunlight_absorbed_by_an_opaque_piece_percent": 32, "daylight_through_a_10_nm_film_percent": 36, "width_of_hyperbolic_range_eV": 0.0, "absorption_of_a_small_sphere_in_water_um2_per_um3": {"400 to 700 nm": 22, "700 to 1350 nm": 4.2}, "mean_interband_ε2_from_800_to_2500_nm": 46}, "ground_state": {"method": "r²SCAN", "program": "dft", "energy_above_hull_meV_per_atom": 62, "magnetic_order": "none"}, "notes_on_the_results": {"notes": ["The free electrons' plasma energy is 5.74 eV (5.7 along a, 6.3 along b and 5.2 along c). The plasmon is given for light polarised along b, where the crystal conducts best. That polarisation's ε₁ first rises through zero at 2.97 eV, but with an ε₂ of 10 that is too damped to count as a plasmon. The lowest zero that is sharp, or has little loss, is the plasmon at 13.10 eV.", "Up to 8 eV, the mean ε₂ of the transitions between bands has a local peak of 13 at 3.3 eV. For light polarised along b, the ε₂ of the transitions between bands is already over 1 at 0.3 eV, the lowest energy that is looked at, so no onset is given. A clear window, in which it stays under 1 just above the plasmon, is looked for only where the plasmon lies under 5 eV.", "At 633 nm, by axis, ε is −6.8 + 12i along a, −12 + 12i along b and −4.7 + 11i along c. Depending on the polarisation, it reflects 60% along a, 70% along b and 54% along c, a contrast of 16 points.", "Between 0.5 and 5 eV, a small sphere of it in water absorbs with its most prominent peak at 2.76 eV, where its cross-section for each volume is 28 μm² per μm³ and ε is −2.8 + 9.0i for the polarisation that absorbs most. By 5 eV that cross-section has risen further, to 68. The sphere's plasmon needs ε₁ near −3.5 and a small ε₂.", "From 3.27 eV to 3.59 eV, ε₁ is negative for one polarisation and positive for another, and that is the widest of several such stretches. But to count as hyperbolic it has to be larger in size than ε₂ in both, and no such range is 0.05 eV wide. Within that stretch it comes nearest at 3.34 eV, where ε is 0.74 + 12i along a, −1.0 + 14i along b and −0.47 + 13i along c."]}, "run_times": {"this_property": ["r²SCAN single point with independent-particle optics (10 atoms, 480 k-points, 126 bands, k·p interpolation between the k-points): 2.7 min on 4 vCPUs (AMD EPYC)."]}}